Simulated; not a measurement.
{"film": "amorphous InGaZnO₄", "defect": "an oxygen vacancy", "method": "Plane-wave PAW DFT in VASP 6.6.1, with the potentials In_d, Ga_d_GW, Zn, O and H, at 450 eV, in a periodic amorphous cell of about 72 metal atoms, made self-consistent at the one k-point (¼, ¼, ¼). Each run begins with a rough one in PBEsol, which in a charged cell gives a BRMIX warning, as it starts from neutral atoms. Every run is a single point at a structure that r²SCAN relaxed in our DFT code, in a cell that a learned potential had quenched. A defect's structure is a minimum from a search about one site. It needn't be the lowest there, nor its charge the stable one. The cell has one defect for about 100 O, and a uniform background cancels any charge. Its O are matched to the perfect film's by the least movement, which also names any vacant site, and a distance from the defect is from the nearest of that site and its H. The O K edge is the absorption of X-rays by one O's 1s electron, in the dipole approximation, as the mean of three polarisations. The cell is made self-consistent, without spin, with a whole 1s electron or half of one taken from that O and from the cell, in the meta-GGA r²SCAN or LAK. With that density held, the empty levels are found at four special k-points. A line's energy is its level, plus the cost in total energy of the whole hole in the same functional, plus one constant for each method, which puts crystalline ZnO's highest peak at 537.6 eV, the median of seven published spectra, which span 1.1 eV. Lines are Gaussians, 1 eV wide at half height, and there are no vibrations or excitations of a second electron. Everything is for 528 to 548 eV. The edge is where the cross-section first reaches 0.25 Mb, the mean energy is weighted by it, and a peak is a maximum that stands out by 3% of the highest. An initial-state shift is the depth of r²SCAN's 1s level with no hole, less the mean in the perfect cell. For that, the levels of the half of the atoms that lie furthest from the defect are aligned with the perfect cell's. The O is the hydroxyl's, or at a vacancy the one within 4 Å whose level the vacancy changes most, up or down. It's compared with the O at the same site of the perfect film. A film's spectrum would be the mean over all its O. The initial-state shifts aren't corrected for the charged defect's periodic images or background. In, Ga and Zn count as bonded to O within 2.65, 2.35 and 2.5 Å, and to H within 2.45, 2.2 and 2.25, and H to O within 1.3.", "film's_making": "The film is modelled by 8 cubic, periodic and stoichiometric cells of 168 atoms, with no surface and no hydrogen of their own. A learned potential cooled each from a melt, at 10 K/ps from 1,900 to 700 K, at no pressure. r²SCAN relaxed the cells to zero pressure, though a cube keeps a shear stress of about 1 GPa, and aged them: it put a vacancy (neutral, and +2) or a proton at each O, or a hydride beside each metal atom, relaxed, undid that and relaxed again, and kept any form that was over 0.04 eV lower with no O–O or metal–metal bond. A wider search can still find lower ones. A sputtered or ALD film isn't made so, and its structure may differ.", "known_errors": "At three sites in r²SCAN with a whole hole, a 3×3×3 mesh in place of the four k-points changed the cross-section by 1% on average, and moved the edge and peaks by at most 0.1 eV, though a faint peak can come or go. No larger cell was tried, and no second code has repeated a spectrum.", "lab_check": "Six measured peaks of crystalline β-Ga₂O₃, In₂O₃ and Mg(OH)₂ were compared with our nearest ones. On the scale that we had fixed beforehand, from the highest peaks of ZnO and MgO, r²SCAN's with a whole hole were 1.0 eV off on average, or 30% of the peaks' spacing, which misses our bar of 15%. That matched different peaks of MgO, so after seeing the spectra we set the scale here on ZnO alone. On it the miss is 0.5 eV (15%) with a whole hole in either functional, which is no fresh test. Half a hole does as well on the oxides, but gives no separate first peak in the hydroxide. The heights weren't checked, and we found no measured spectrum of a film like these or of a defect.", "series": "O K edges: oxygen vacancies in amorphous InGaZnO₄", "cell": {"name": "cell 3, site 151", "atoms_with_no_defect": "In24 Ga24 Zn24 O96", "side_Å": 12.92, "film's_density_g/cm³": 5.84}, "charge": "+2", "metals_about_the_vacant_site_in_the_perfect_film": "In3Zn", "atoms_within_4_Å_of_the_defect_or_described_below,_by_their_numbers_in_this_cell,_xyz_in_Å": "the vacant site: 0.00 0.00 0.00; Zn 48: -1.62 0.53 0.20; In 8: 1.51 0.56 1.48; O 124: -0.72 1.91 -0.87; In 1: 1.45 -1.23 -1.24; O 116: 2.13 0.91 -0.57; O 80: -2.06 -1.36 0.21; O 162: -0.19 -0.72 -2.42; O 86: 0.15 -0.52 2.57; O 136: 2.15 -1.51 0.78; Ga 45: -1.08 -2.95 0.09; O 96: -1.91 1.75 1.83; O 101: 0.37 -3.10 -1.03; Ga 27: 1.69 2.38 -1.63; In 9: -0.95 1.17 -2.99; O 112: 1.14 2.57 2.05; In 20: 1.20 -2.39 2.59; O 131: -2.99 0.68 -2.13; Ga 38: -0.61 3.08 2.18; O 148: 0.91 1.86 -3.23; O 90: -0.42 -3.41 1.77; Ga 31: -1.14 3.76 -0.70", "about_this_form": ["The film doesn't go back once this defect is undone, so its changes include a lasting rearrangement."], "O": "atom 116", "is": "the most changed O within 4 Å", "neighbours_(and_how_many_O_each_metal_has)": "Ga at 1.87 Å (4 O), In at 2.16 Å (5 O), Zn at 2.26 Å (5 O), In at 2.34 Å (5 O)", "from_the_defect_Å": 2.39, "in_the_perfect_film": "Ga at 1.82 Å (4 O), Zn at 1.89 Å (3 O), In at 2.17 Å (6 O)", "moved_from_there_Å": 0.54, "initial-state_shift_in_r²SCAN_eV": 0.45, "of_which_the_change_from_the_perfect_film_eV": 0.52, "absorption_in_the_perfect_film": {"cross-section_in_Mb_at_every_0.5_eV_from_528_eV": {"r²SCAN, whole hole": "0.00 0.00 0.00 0.00 0.00 0.00 0.02 0.07 0.19 0.34 0.53 0.73 0.97 1.13 1.01 0.88 0.83 0.86 0.91 0.95 0.92 0.83 0.65 0.45 0.35 0.33 0.33 0.33 0.35 0.38 0.39 0.39 0.40 0.43 0.43 0.40 0.37 0.33 0.30 0.30 0.32", "r²SCAN, half a hole": "0.00 0.00 0.00 0.00 0.00 0.02 0.06 0.12 0.19 0.29 0.42 0.58 0.80 0.99 1.03 0.92 0.90 1.00 1.12 1.22 1.27 1.18 0.88 0.60 0.49 0.46 0.44 0.42 0.46 0.49 0.48 0.47 0.49 0.50 0.49 0.47 0.43 0.38 0.36 0.36 0.35", "LAK, whole hole": "0.00 0.00 0.00 0.00 0.00 0.01 0.03 0.09 0.20 0.36 0.55 0.75 0.97 1.11 0.99 0.86 0.81 0.84 0.86 0.88 0.86 0.79 0.63 0.44 0.34 0.32 0.33 0.32 0.33 0.37 0.39 0.40 0.41 0.44 0.42 0.38 0.35 0.31 0.29 0.29 0.31"}, "peaks_in_eV_(and_Mb)": {"r²SCAN, whole hole": "534.5 (1.13), 537.6 (0.95), 544.7 (0.44)", "r²SCAN, half a hole": "534.8 (1.04), 538.0 (1.27), 544.4 (0.50)", "LAK, whole hole": "534.5 (1.11), 537.5 (0.88), 544.5 (0.44)"}, "edge_eV": {"r²SCAN, whole hole": 532.22, "r²SCAN, half a hole": 532.3, "LAK, whole hole": 532.17}, "mean_energy_eV": {"r²SCAN, whole hole": 538.55, "r²SCAN, half a hole": 538.9, "LAK, whole hole": 538.5}}, "absorption_with_the_defect": {"cross-section_in_Mb_at_every_0.5_eV_from_528_eV": {"r²SCAN, whole hole": "0.00 0.00 0.00 0.00 0.00 0.02 0.09 0.19 0.33 0.55 0.91 1.13 0.99 0.83 0.80 0.80 0.78 0.86 0.99 0.90 0.69 0.61 0.57 0.49 0.43 0.41 0.41 0.37 0.35 0.36 0.36 0.32 0.28 0.25 0.25 0.24 0.25 0.27 0.30 0.33 0.37", "r²SCAN, half a hole": "0.00 0.00 0.00 0.00 0.01 0.06 0.16 0.26 0.36 0.52 0.79 0.98 0.98 0.93 0.91 0.89 0.90 1.13 1.29 1.08 0.88 0.87 0.79 0.65 0.57 0.56 0.53 0.49 0.48 0.47 0.42 0.36 0.32 0.30 0.29 0.28 0.29 0.31 0.34 0.38 0.39", "LAK, whole hole": "0.00 0.00 0.00 0.00 0.00 0.03 0.10 0.20 0.34 0.60 0.95 1.09 0.92 0.80 0.79 0.80 0.79 0.87 0.95 0.83 0.64 0.57 0.54 0.46 0.41 0.39 0.39 0.36 0.35 0.35 0.35 0.32 0.27 0.24 0.24 0.24 0.24 0.27 0.30 0.33 0.37"}, "peaks_in_eV_(and_Mb)": {"r²SCAN, whole hole": "533.5 (1.13), 537.1 (0.99)", "r²SCAN, half a hole": "533.7 (0.99), 536.9 (1.29)", "LAK, whole hole": "533.4 (1.09), 536.9 (0.95)"}, "edge_eV": {"r²SCAN, whole hole": 531.73, "r²SCAN, half a hole": 531.42, "LAK, whole hole": 531.68}, "mean_energy_eV": {"r²SCAN, whole hole": 537.96, "r²SCAN, half a hole": 538.17, "LAK, whole hole": 537.92}}, "change_from_the_perfect_film_eV": {"edge": {"r²SCAN, whole hole": -0.49, "r²SCAN, half a hole": -0.88, "LAK, whole hole": -0.48}, "mean energy": {"r²SCAN, whole hole": -0.58, "r²SCAN, half a hole": -0.73, "LAK, whole hole": -0.58}}, "run_times": ["r²SCAN ground state, with core levels and field gradients, in VASP, 2 runs (167 to 168 atoms): 440 to 982 s each on 16 vCPUs (AMD EPYC, Intel Xeon).", "r²SCAN single point with a core hole, and its absorption at that density, in VASP, 2 runs (167 to 168 atoms): 2,201 to 2,342 s each on 16 vCPUs (AMD EPYC).", "r²SCAN single point with half a core hole, and its absorption at that density, in VASP, 2 runs (167 to 168 atoms): 1,607 to 2,799 s each on 16 vCPUs (AMD EPYC).", "LAK single point with a core hole, and its absorption at that density, in VASP, 2 runs (167 to 168 atoms): 1,737 to 2,078 s each on 16 vCPUs (AMD EPYC, Intel Xeon).", "LAK ground state, with core levels and field gradients, in VASP, 2 runs (167 to 168 atoms): 636 to 746 s each on 16 vCPUs (Intel Xeon)."]}